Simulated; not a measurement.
{"formula": "Al2SnSe4", "space_group": "Cccm", "property": "infrared spectrum", "method": {"name": "r²SCAN+rVV10, from the harmonic vibrations at Γ and the Born charges, with the response to a field in r²SCAN", "program": "dft", "known_error": "In our tests of r²SCAN on 200 measured infrared and Raman lines of 41 crystals, half of the frequencies were within 1.6% and nine in ten within 7%, soft ones worst, but no intensity was compared with a measurement."}, "notes": ["By symmetry, the optical modes are 5Ag + 6B1g + 5B2g + 5B3g, seen in Raman spectra alone; 3B1u + 6B2u + 6B3u, seen in infrared spectra alone; and 3Au, seen in neither.", "Only a few kinds of bond are examined in naming a mode's motion, so it may also stretch others.", "The lines are at their harmonic, transverse frequencies, and a negative one is imaginary. Stability away from Γ wasn't calculated. Intensities are areas, averaged over directions and for a mole of the formula as it's written. A relative one has the largest as 100, and is null where symmetry forbids the line. Brackets give the direction of the field that is absorbed. Only the main shares of the kinetic energy are given.", "The values leave out spin–orbit coupling.", "The remaining notes are on the crystal's structure and ground state.", "The gap in r²SCAN+rVV10 is typically 20 to 30% too narrow, by our tests."], "caution": "Some of these results are doubtful; see the notes after them.", "structure": {"cell": {"a": 6.206, "b": 10.687, "c": 10.718}, "sites": [["Al", "8l", 0.0015, 0.2608, 0], ["Sn", "4a", 0, 0, 0.25], ["Se", "8k", 0.25, 0.25, 0.1713], ["Se", "8l", 0.2336, 0.9203, 0]], "relaxed_in": "r²SCAN+rVV10", "starting_structure": "a calculated one from the Alexandria database"}, "values": {"infrared_active_lines": 15, "strongest_line_cm-1": null, "as_calculated_for_the_unstable_structure": {"strongest_line_cm-1": 366, "its_intensity_km_per_mol": 615, "total_intensity_km_per_mol": 3088, "highest_polar_longitudinal_frequency_cm-1": 410, "lines": [{"frequency_cm-1": -54, "symmetry": "B2g", "relative_intensity": null, "raman_active": true, "kinetic_energy": "Sn 95%"}, {"frequency_cm-1": -45, "symmetry": "B2u (∥ b)", "relative_intensity": 68, "raman_active": false, "kinetic_energy": "Sn 71%, Se 26%"}, {"frequency_cm-1": -34, "symmetry": "B3g", "relative_intensity": null, "raman_active": true, "kinetic_energy": "Sn 91%"}, {"frequency_cm-1": -9, "symmetry": "B3u (∥ a)", "relative_intensity": 14, "raman_active": false, "kinetic_energy": "Se 51%, Sn 37%"}, {"frequency_cm-1": 8, "symmetry": "B1u (∥ c)", "relative_intensity": 61, "raman_active": false, "kinetic_energy": "Sn 75%, Se 21%"}, {"frequency_cm-1": 56, "symmetry": "B3u (∥ a)", "relative_intensity": 3, "raman_active": false, "kinetic_energy": "Se 56%, Sn 38%"}, {"frequency_cm-1": 62, "symmetry": "B3g", "relative_intensity": null, "raman_active": true, "kinetic_energy": "Se 90%"}, {"frequency_cm-1": 68, "symmetry": "B2u (∥ b)", "relative_intensity": 2, "raman_active": false, "kinetic_energy": "Se 80%, Al 15%"}, {"frequency_cm-1": 77, "symmetry": "B2g", "relative_intensity": null, "raman_active": true, "kinetic_energy": "Se 99%"}, {"frequency_cm-1": 88, "symmetry": "Au", "relative_intensity": null, "raman_active": false, "kinetic_energy": "Se 80%, Al 20%"}, {"frequency_cm-1": 89, "symmetry": "B3g", "relative_intensity": null, "raman_active": true, "kinetic_energy": "Se 90%"}, {"frequency_cm-1": 99, "symmetry": "B1g", "relative_intensity": null, "raman_active": true, "kinetic_energy": "Sn 99%"}, {"frequency_cm-1": 99, "symmetry": "B2g", "relative_intensity": null, "raman_active": true, "kinetic_energy": "Se 98%"}, {"frequency_cm-1": 108, "symmetry": "B3g", "relative_intensity": null, "raman_active": true, "kinetic_energy": "Se 94%"}, {"frequency_cm-1": 117, "symmetry": "B2g", "relative_intensity": null, "raman_active": true, "kinetic_energy": "Se 78%, Al 19%"}, {"frequency_cm-1": 118, "symmetry": "B1g", "relative_intensity": null, "raman_active": true, "kinetic_energy": "Se 77%, Al 22%"}, {"frequency_cm-1": 121, "symmetry": "Au", "relative_intensity": null, "raman_active": false, "kinetic_energy": "Se 99%"}, {"frequency_cm-1": 122, "symmetry": "B3u (∥ a)", "relative_intensity": 3, "raman_active": false, "kinetic_energy": "Se 93%"}, {"frequency_cm-1": 122, "symmetry": "Ag", "relative_intensity": null, "raman_active": true, "kinetic_energy": "Se 78%, Al 22%"}, {"frequency_cm-1": 123, "symmetry": "B2u (∥ b)", "relative_intensity": 8, "raman_active": false, "kinetic_energy": "Se 93%"}, {"frequency_cm-1": 123, "symmetry": "B1u (∥ c)", "relative_intensity": 11, "raman_active": false, "kinetic_energy": "Se 93%"}, {"frequency_cm-1": 174, "symmetry": "B1g", "relative_intensity": null, "raman_active": true, "kinetic_energy": "Se 90%"}, {"frequency_cm-1": 176, "symmetry": "B3u (∥ a)", "relative_intensity": 0, "raman_active": false, "kinetic_energy": "Se 100%"}, {"frequency_cm-1": 176, "symmetry": "Ag", "relative_intensity": null, "raman_active": true, "kinetic_energy": "Se 88%"}, {"frequency_cm-1": 181, "symmetry": "B2u (∥ b)", "relative_intensity": 3, "raman_active": false, "kinetic_energy": "Se 100%"}, {"frequency_cm-1": 215, "symmetry": "B1g", "relative_intensity": null, "raman_active": true, "kinetic_energy": "Se 99%"}, {"frequency_cm-1": 216, "symmetry": "Ag", "relative_intensity": null, "raman_active": true, "kinetic_energy": "Se 99%"}, {"frequency_cm-1": 298, "symmetry": "Ag", "relative_intensity": null, "raman_active": true, "kinetic_energy": "Al 77%, Se 23%", "motion": "stretches Al–Se"}, {"frequency_cm-1": 298, "symmetry": "B1g", "relative_intensity": null, "raman_active": true, "kinetic_energy": "Al 77%, Se 23%", "motion": "stretches Al–Se"}, {"frequency_cm-1": 299, "symmetry": "B3g", "relative_intensity": null, "raman_active": true, "kinetic_energy": "Al 82%, Se 18%", "motion": "stretches Al–Se"}, {"frequency_cm-1": 301, "symmetry": "B2g", "relative_intensity": null, "raman_active": true, "kinetic_energy": "Al 79%, Se 21%", "motion": "stretches Al–Se"}, {"frequency_cm-1": 321, "symmetry": "B2u (∥ b)", "relative_intensity": 31, "raman_active": false, "kinetic_energy": "Al 82%, Se 18%", "motion": "stretches Al–Se"}, {"frequency_cm-1": 321, "symmetry": "B3u (∥ a)", "relative_intensity": 81, "raman_active": false, "kinetic_energy": "Al 82%, Se 18%", "motion": "stretches Al–Se"}, {"frequency_cm-1": 358, "symmetry": "B1u (∥ c)", "relative_intensity": 71, "raman_active": false, "kinetic_energy": "Al 79%, Se 21%", "motion": "stretches Al–Se"}, {"frequency_cm-1": 366, "symmetry": "B3u (∥ a)", "relative_intensity": 100, "raman_active": false, "kinetic_energy": "Al 83%, Se 17%", "motion": "stretches Al–Se"}, {"frequency_cm-1": 369, "symmetry": "B2u (∥ b)", "relative_intensity": 47, "raman_active": false, "kinetic_energy": "Al 82%, Se 18%", "motion": "stretches Al–Se"}, {"frequency_cm-1": 385, "symmetry": "Au", "relative_intensity": null, "raman_active": false, "kinetic_energy": "Al 79%, Se 21%", "motion": "stretches Al–Se"}, {"frequency_cm-1": 420, "symmetry": "Ag", "relative_intensity": null, "raman_active": true, "kinetic_energy": "Al 88%", "motion": "stretches Al–Se"}, {"frequency_cm-1": 428, "symmetry": "B1g", "relative_intensity": null, "raman_active": true, "kinetic_energy": "Al 90%", "motion": "stretches Al–Se"}]}}, "ground_state": {"method": "r²SCAN+rVV10", "program": "dft", "energy_above_hull_meV_per_atom": 27, "magnetic_order": "none"}, "notes_on_the_results": {"notes": ["The second strongest line, at 321 cm⁻¹, is 81% as strong as the strongest, so a small error could make them change places. No line or strength counts as a value, since the structure is unstable.", "The Born charges, as means over directions and each element's atoms, are 2.50 for Al, 4.90 for Sn and −2.48 for Se. A line's dipole needn't follow from the mean Born charges, since their principal values run from 2.00 to 3.47 for Al, from 3.00 to 5.90 for Sn and from −3.53 to −1.54 for Se.", "An imaginary frequency means that in r²SCAN+rVV10 the crystal would distort along that vibration. Moving the atoms along the vibration at 54i cm⁻¹ would lower the space group to C2/c."]}, "run_times": {"this_property": ["r²SCAN+rVV10 finite-difference Γ-point phonons with their ground state (14 atoms, 48 k-points): 2.2 min on 16 vCPUs (Intel Xeon).", "r²SCAN DFPT permittivity and Born charges with their ground state (14 atoms, 48 k-points, further k-points of its own for the field's response): 68 s on 16 vCPUs (Intel Xeon).", "Together these used 54 vCPU-minutes."]}}